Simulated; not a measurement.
{"formula": "NaGe2VO6", "space_group": "C2/c", "property": "orbital make-up of the electronic states", "method": {"name": "r²SCAN+U (U = 1 eV on V), with Löwdin's projections of the states", "program": "our DFT code", "known_error": "In our tests on eleven compounds of Cr to Ni, VASP's U, which acts on other orbitals than our DFT code's, gave the d states 1 to 9 points more of the valence edge, in one made the lowest empty state another band's, and moved the d states' centre up by up to 0.4 eV and the anion's p down by up to 0.6 in the five where those were compared, while another choice of orbitals often changes a share by 10 to 60% of itself."}, "notes": ["Our DFT code projects the states on free atoms' orbitals, made orthogonal by Löwdin's method, and our own script averages over energy, so counts and shares are approximate.", "A shell's centre is the mean energy of the middle 80% of its filled states, over all its element's atoms, and its marks are the means around their 10% and 90% points. Its count includes its share of the bonds, so a formally empty shell has one too.", "What a shell has below the lowest energy that is counted, as in the 2s bands of N, O and F, is left out, so its count can be short.", "Energies are from the valence-band top, and states are counted down to −12 eV, or −17 for Ge 4s. A shell may have gaps between its marks, so its centre is a mean and needn't be a level. Weight in a distant band can pull a mark far out, and the centre too.", "The U lowers the filled states of the shell that it acts on and raises the empty ones, so these figures depend on its size.", "The shares of the highest filled and the lowest empty state are means over any states that are degenerate with them. Those within 0.3 eV can differ, since a flatter band nearby can outweigh that state.", "The rest of the states lies in shells that aren't named, such as most elements' outer s, or in no orbital, as between the atoms. Most metals' empty p shells aren't projected on, so their neighbours' counts and shares take in part of that weight.", "The remaining notes are on the crystal's structure and ground state.", "In our tests on oxides, the gap in r²SCAN with a U missed measured ones by 0.5 eV on average, and was about as often too wide as too narrow.", "r²SCAN+U can choose the wrong magnetic order, or give one to a crystal that really has none."], "caution": "The crystal's structure or ground state is in some doubt; see the notes after the results.", "structure": {"cell": {"a": 9.982, "b": 8.795, "c": 5.477, "beta": 105.53}, "sites": [["Na", "4e", 0, 0.1911, 0.25], ["Ge", "8f", 0.2119, 0.0965, 0.7672], ["V", "4e", 0, 0.5914, 0.25], ["O", "8f", 0.1069, 0.4147, 0.1357], ["O", "8f", 0.1352, 0.2704, 0.6731], ["O", "8f", 0.1403, 0.0231, 1.004]], "relaxed_in": "r²SCAN+U (U = 1 eV on V)", "starting_structure": "a measured one from the Crystallography Open Database"}, "values": {"filled_shells": {"Ge 4s": {"electrons_per_atom": 0.5, "centre_eV": -8.96, "lower_mark_eV": -10.2, "upper_mark_eV": -6.6}, "Ge 4p": {"electrons_per_atom": 1.0, "centre_eV": -5.87, "lower_mark_eV": -7.4, "upper_mark_eV": -3.7}, "V 3d": {"electrons_per_atom": 3.1, "centre_eV": -2.04, "lower_mark_eV": -5.9, "upper_mark_eV": 0.0}, "O 2p": {"electrons_per_atom": 5.1, "centre_eV": -4.1, "lower_mark_eV": -7.2, "upper_mark_eV": -2.4}}, "shares_within_0.3_eV_of_the_valence_band_top_percent": {"V 3d": 77, "O 2p": 20, "Ge 4p": 1, "Ge 4s": 1, "the rest": 2}, "shares_within_0.3_eV_of_the_conduction_band_bottom_percent": {"V 3d": 84, "O 2p": 10, "Ge 4s": 2, "Ge 4p": 1, "the rest": 3}, "shares_of_the_highest_filled_state_percent": {"V 3d": 74, "O 2p": 23, "Ge 4p": 1, "the rest": 1}, "shares_of_the_lowest_empty_state_percent": {"V 3d": 82, "O 2p": 9, "Ge 4s": 5, "Ge 4p": 1, "the rest": 4}}, "ground_state": {"method": "r²SCAN+U", "program": "our DFT code", "energy_above_hull_meV_per_atom": 0, "magnetic_order": "antiferromagnetic"}, "notes_on_the_results": {"notes": ["The remaining notes are on the crystal's structure and ground state.", "The electrons with a U may settle in several states, and this is the lowest that a search found in this cell."]}, "run_times": {"this_property": ["Our DFT code, r²SCAN+U single point with density of states (20 atoms, 80 k-points, 891-point k-mesh for the density of states, spin-polarised): 2.0 min on 16 vCPUs (AMD EPYC)."]}}